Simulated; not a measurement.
{"formula": "GeTe2", "space_group": "I-42d", "property": "infrared spectrum", "method": {"name": "r²SCAN+rVV10, from the harmonic vibrations at Γ and the Born charges, with the response to a field in r²SCAN", "program": "dft", "known_error": "In our tests of r²SCAN on 200 measured infrared and Raman lines of 41 crystals, half of the frequencies were within 1.6% and nine in ten within 7%, soft ones worst, but no intensity was compared with a measurement."}, "notes": ["By symmetry, the optical modes are A1 + 2B1, seen in Raman spectra alone; 2B2 + 4E, seen in both Raman and infrared spectra; and 2A2, seen in neither.", "Only a few kinds of bond are examined in naming a mode's motion, so it may also stretch others.", "The lines are at their harmonic, transverse frequencies. Stability away from Γ wasn't calculated. Intensities are areas, averaged over directions and for a mole of the formula as it's written. A relative one has the largest as 100, and is null where symmetry forbids the line. Brackets give the direction of the field that is absorbed. Only the main shares of the kinetic energy are given.", "The values leave out spin–orbit coupling.", "The remaining notes are on the crystal's structure and ground state.", "With spin–orbit coupling a gap in r²SCAN+rVV10 is usually too narrow, so it needn't be nearer the real one than the gap without."], "caution": "The crystal's structure or ground state is in some doubt; see the notes after the results.", "structure": {"cell": {"a": 6.147, "c": 10.747}, "sites": [["Ge", "4a", 0, 0, 0], ["Te", "8d", 0.2611, 0.25, 0.125]], "relaxed_in": "r²SCAN+rVV10", "starting_structure": "a calculated one from the Alexandria database"}, "values": {"infrared_active_lines": 6, "strongest_line_cm-1": 216, "its_intensity_km_per_mol": 177, "total_intensity_km_per_mol": 357, "highest_polar_longitudinal_frequency_cm-1": 242, "lines": [{"frequency_cm-1": 36, "symmetry": "E (⊥ c)", "relative_intensity": 10, "raman_active": true, "kinetic_energy": "Te 93%"}, {"frequency_cm-1": 66, "symmetry": "A2", "relative_intensity": null, "raman_active": false, "kinetic_energy": "Te 100%"}, {"frequency_cm-1": 73, "symmetry": "E (⊥ c)", "relative_intensity": 2, "raman_active": true, "kinetic_energy": "Te 75%, Ge 25%"}, {"frequency_cm-1": 79, "symmetry": "B2 (∥ c)", "relative_intensity": 11, "raman_active": true, "kinetic_energy": "Te 81%, Ge 19%"}, {"frequency_cm-1": 109, "symmetry": "B1", "relative_intensity": null, "raman_active": true, "kinetic_energy": "Te 76%, Ge 24%"}, {"frequency_cm-1": 125, "symmetry": "A1", "relative_intensity": null, "raman_active": true, "kinetic_energy": "Te 100%"}, {"frequency_cm-1": 141, "symmetry": "A2", "relative_intensity": null, "raman_active": false, "kinetic_energy": "Te 100%"}, {"frequency_cm-1": 200, "symmetry": "B2 (∥ c)", "relative_intensity": 52, "raman_active": true, "kinetic_energy": "Ge 59%, Te 41%", "motion": "stretches Ge–Te"}, {"frequency_cm-1": 216, "symmetry": "E (⊥ c)", "relative_intensity": 100, "raman_active": true, "kinetic_energy": "Ge 71%, Te 29%", "motion": "stretches Ge–Te"}, {"frequency_cm-1": 217, "symmetry": "B1", "relative_intensity": null, "raman_active": true, "kinetic_energy": "Ge 76%, Te 24%", "motion": "stretches Ge–Te"}, {"frequency_cm-1": 238, "symmetry": "E (⊥ c)", "relative_intensity": 28, "raman_active": true, "kinetic_energy": "Ge 74%, Te 26%", "motion": "stretches Ge–Te"}]}, "ground_state": {"method": "r²SCAN+rVV10", "program": "dft", "energy_above_hull_meV_per_atom": 25, "magnetic_order": "none"}, "notes_on_the_results": {"notes": ["The Born charges, as means over directions and each element's atoms, are 2.48 for Ge and −1.24 for Te. A line's dipole needn't follow from the mean Born charges, since their principal values run from −1.96 to −0.55 for Te.", "The remaining notes are on the crystal's structure and ground state.", "In r²SCAN+rVV10, a gap as narrow as this crystal's is often half the real one, or less."]}, "run_times": {"this_property": ["r²SCAN+rVV10 finite-difference Γ-point phonons with their ground state (6 atoms, 5×5×5 k-mesh): 19 s on 16 vCPUs (AMD EPYC).", "r²SCAN DFPT permittivity and Born charges with their ground state (6 atoms, 5×5×5 k-mesh, further k-points of its own for the field's response): 25 s on 16 vCPUs (AMD EPYC).", "Together these used 12 vCPU-minutes."]}}